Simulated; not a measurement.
{"formula": "C14H10Cl2N2", "space_group": "P2_1/c", "property": "band gap", "method": {"name": "HSE06, without phonons or spin–orbit coupling, but for the values that name the coupling", "program": "dft", "known_error": ""}, "notes": ["HSE06's band edges were sought on its k-mesh, at points where the ground state's bands lie at or near their edges, and where its own levels pointed to a narrower gap. So a place that symmetry doesn't fix is usually taken from those bands, and is only rough.", "Coordinates of k are in the reciprocal axes of the conventional cell."], "structure": {"cell": {"a": 3.797, "b": 6.941, "c": 22.546, "beta": 92.04}, "sites": [["C", "4e", 0.0201, 0.1208, 0.4357], ["C", "4e", 0.0082, 0.6742, 0.6537], ["C", "4e", 0.0799, 0.701, 0.5938], ["C", "4e", 0.1025, 0.5044, 0.6825], ["C", "4e", 0.2436, 0.5522, 0.5632], ["C", "4e", 0.2688, 0.1389, 0.1509], ["C", "4e", 0.3385, 0.1183, 0.0911], ["H", "4e", 0.0461, 0.4832, 0.7287], ["H", "4e", 0.1252, 0.2135, 0.3223], ["H", "4e", 0.1667, 0.014, 0.4109], ["H", "4e", 0.2914, 0.5736, 0.5166], ["H", "4e", 0.4667, 0.2324, 0.0671], ["N", "4e", 0.061, 0.588, 0.0102], ["Cl", "4e", 0.3979, 0.1509, 0.6876]], "relaxed_in": "r²SCAN+rVV10", "starting_structure": "a measured one from the Crystallography Open Database"}, "values": {"band_gap_eV": 3.05, "gap_type": "indirect", "valence_top_at": "Γ", "conduction_bottom_at": "zone-boundary point k = (0.5, 0.5, 0)", "least_direct_gap_eV": 3.21, "least_direct_gap_at": "near k = (0, 0.4, 0)", "band_gap_with_spin_orbit_eV": 3.05}, "ground_state": {"method": "r²SCAN+rVV10", "program": "dft", "energy_above_hull_meV_per_atom": 350, "band_gap_eV": 2.39, "magnetic_order": "none"}, "notes_on_the_results": {"notes": ["Spin–orbit coupling doesn't change the gap in r²SCAN on this structure, and so is taken not to change HSE06's.", "The remaining notes are on the crystal's structure and ground state.", "Its volume ends 5% smaller than in the measured structure from which it began. The calculation leaves out thermal and zero-point expansion."]}, "run_times": {"this_property": ["HSE06 single point with band energies (56 atoms, 18 k-points, bands at 8 k-points): 33 s on 32 vCPUs (AMD EPYC).", "r²SCAN single point, 2 runs (56 atoms): 8 s (18 k-points) and 16 s (72 k-points) on 16 vCPUs (AMD EPYC).", "r²SCAN single point with band energies, 2 runs (56 atoms, 18 k-points): 15 s (bands at 61 k-points) and 15 s (bands at 33 k-points) on 16 vCPUs (AMD EPYC).", "r²SCAN+SOC single point with band energies (56 atoms, 18 k-points, with a search for the band edges over many further k-points): 21 s on 16 vCPUs (AMD EPYC).", "Together these used 38 vCPU-minutes.", "Of these, the runs added for a study of the band edges with spin–orbit coupling (methods run: r²SCAN, r²SCAN+SOC) used 20 vCPU-minutes.", "A calculation may also rest on runs that weren't added for it."]}}